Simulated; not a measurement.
{"formula": "CaGeF6", "space_group": "R-3", "property": "phonon spectrum", "method": {"name": "harmonic phonons by finite displacements in r²SCAN", "program": "The DFT code for the forces and phonopy 4.13 for the interpolation, with our own scripts for the force constants and sums", "known_error": "In our tests of r²SCAN on insulators without moments, the highest optical frequency at Γ, without any longitudinal shift, was typically 1.3% from the measured one (91 crystals) and the entropy at 298 K 1.2% (62), with nine in ten within about 6 and 4%, but one soft polar mode was 30% too low."}, "notes": ["The force constants are from frozen waves at 4 distinct wavevectors, on a superlattice that is at least 10 Å across.", "The LO–TO splitting is from Born charges and ε∞ found by perturbation theory with r²SCAN.", "The optical frequencies at Γ are without the shift of the longitudinal modes.", "The sums over the modes are given whether or not the crystal survives to each temperature, and leave out anharmonicity and thermal expansion.", "An instability between the calculated wavevectors could be missed, as could a weak one to a uniform strain.", "The Debye temperature is that of a Debye spectrum with the same mean frequency, and can lie far from the usual one, which rests on the sound waves.", "The dispersion's lines are in the reciprocal axes of the conventional cell, and run from Γ up to the wave that doubles the primitive cell. A point with * is interpolated, which is least sure for the lowest branches, and can make a real mode imaginary. At ζ = 0 the longitudinal modes have their shift for that direction.", "Wavevectors q are in the reciprocal axes of the conventional cell.", "The remaining notes are on the crystal's structure and ground state.", "The gap of a halide in r²SCAN is typically 25 to 35% too narrow, by our tests."], "values": {"has_imaginary_modes": false, "highest_frequency_cm-1": 684, "optical_frequencies_at_gamma_cm-1": [97, 97, 153, 179, 184, 184, 229, 229, 264, 316, 327, 327, 351, 359, 359, 491, 491, 593, 593, 596, 649], "highest_longitudinal_frequency_at_gamma_cm-1": 684, "frequencies_at_zone_boundary_cm-1": {"q = (0, 1/2, 1)": [41, 50, 73, 90, 99, 136, 166, 187, 190, 231, 235, 267, 300, 319, 330, 365, 377, 408, 491, 547, 598, 598, 611, 646], "q = (1/2, 0, 1/2)": [58, 67, 68, 101, 104, 121, 210, 216, 220, 225, 240, 278, 306, 327, 332, 346, 349, 374, 488, 493, 597, 599, 652, 663], "q = (0, 0, 3/2)": [66, 66, 84, 100, 100, 123, 215, 215, 215, 215, 251, 268, 330, 330, 343, 343, 343, 353, 488, 488, 597, 597, 654, 677]}, "dispersion_cm-1": {"(ζ, 0, 0)": {"ζ = 0": [0, 0, 0, 97, 97, 153, 179, 184, 195, 229, 264, 270, 316, 327, 327, 351, 359, 394, 491, 491, 593, 596, 649, 674], "ζ = 3/8*": [50, 67, 71, 89, 101, 124, 195, 200, 217, 230, 241, 275, 307, 324, 332, 343, 360, 387, 492, 496, 597, 599, 651, 659], "ζ = 3/4*": [51, 67, 72, 100, 108, 116, 186, 214, 215, 224, 255, 264, 309, 326, 331, 345, 362, 381, 490, 501, 594, 603, 649, 659], "ζ = 9/8*": [56, 66, 77, 95, 103, 121, 194, 198, 216, 230, 242, 280, 316, 327, 329, 351, 359, 370, 489, 496, 596, 597, 652, 670], "ζ = 3/2": [41, 50, 73, 90, 99, 136, 166, 187, 190, 231, 235, 267, 300, 319, 330, 365, 377, 408, 491, 547, 598, 598, 611, 646]}, "(ζ, ζ, 0)": {"ζ = 0": [0, 0, 0, 97, 97, 153, 179, 184, 195, 229, 264, 270, 316, 327, 327, 351, 359, 394, 491, 491, 593, 596, 649, 674], "ζ = 1/6*": [39, 56, 68, 90, 94, 133, 181, 204, 210, 228, 260, 267, 310, 324, 332, 346, 354, 391, 490, 496, 597, 598, 650, 664], "ζ = 1/4*": [54, 64, 68, 99, 102, 119, 180, 210, 218, 228, 255, 263, 306, 324, 332, 337, 366, 389, 490, 503, 598, 601, 649, 653], "ζ = 1/3*": [58, 62, 68, 101, 104, 116, 178, 195, 218, 233, 249, 261, 303, 320, 329, 345, 377, 392, 490, 517, 599, 604, 634, 649], "ζ = 1/2": [41, 50, 73, 90, 99, 136, 166, 187, 190, 231, 235, 267, 300, 319, 330, 365, 377, 408, 491, 547, 598, 598, 611, 646]}, "(0, 0, ζ)": {"ζ = 0": [0, 0, 0, 97, 97, 153, 184, 184, 198, 229, 229, 316, 327, 327, 333, 353, 359, 359, 491, 491, 593, 593, 649, 684], "ζ = 3/8*": [31, 31, 37, 96, 96, 144, 186, 186, 206, 230, 230, 310, 327, 327, 336, 353, 357, 357, 491, 491, 594, 594, 649, 683], "ζ = 3/4*": [54, 54, 67, 95, 95, 130, 192, 192, 222, 229, 229, 297, 327, 327, 339, 352, 352, 353, 489, 489, 595, 595, 651, 681], "ζ = 9/8*": [65, 65, 82, 98, 98, 123, 203, 203, 224, 224, 239, 281, 329, 329, 342, 346, 346, 353, 488, 488, 596, 596, 653, 678], "ζ = 3/2": [66, 66, 84, 100, 100, 123, 215, 215, 215, 215, 251, 268, 330, 330, 343, 343, 343, 353, 488, 488, 597, 597, 654, 677]}}, "density_of_states": {"bin_width_cm-1": 40, "percent_of_modes": [1, 12, 11, 2, 7, 11, 7, 5, 13, 7, 0, 0, 7, 1, 6, 4, 7, 0]}, "mean_frequency_cm-1": 308, "mean_frequency_by_element_cm-1": {"Ca": 229, "Ge": 315, "F": 320}, "debye_temperature_of_the_mean_frequency_K": 591, "widest_gap_cm-1": 80, "branch_groups": [{"branches": 6, "range_cm-1": [0, 153], "kinetic_energy_percent": {"F": 74, "Ge": 19}}, {"branches": 12, "range_cm-1": [166, 408], "kinetic_energy_percent": {"F": 70, "Ca": 21}}, {"branches": 2, "range_cm-1": [488, 547], "kinetic_energy_percent": {"F": 99}}, {"branches": 4, "range_cm-1": [593, 684], "kinetic_energy_percent": {"F": 81, "Ge": 19}}], "zero_point_energy_meV_per_atom": 57.3, "vibrational_free_energy_meV_per_atom": {"50 K": 57, "100 K": 54, "200 K": 42, "298 K": 21, "600 K": -79, "1000 K": -269}, "vibrational_entropy_J_per_K_mol_atoms": {"50 K": 2.6, "100 K": 7.3, "200 K": 16.4, "298 K": 23.7, "600 K": 39.2, "1000 K": 51.5}, "isochoric_heat_capacity_J_per_K_mol_atoms": {"50 K": 4.5, "100 K": 9.6, "200 K": 16.7, "298 K": 20.1, "600 K": 23.5, "1000 K": 24.4}, "isochoric_specific_heat_at_298_K_J_per_g_K": 0.711, "mean_on_site_force_constant_N_per_m": {"Ca": 147, "Ge": 615, "F": 156}, "rms_displacement_along_one_axis_at_298_K_Å": {"Ca": 0.112, "Ge": 0.1, "F": 0.147}, "rms_displacement_along_one_axis_at_0_K_Å": {"Ca": 0.051, "Ge": 0.04, "F": 0.069}, "rms_displacement_by_axis_at_298_K_Å": {"Ca": {"c": 0.106, "perpendicular to c": 0.115}, "Ge": {"c": 0.093, "perpendicular to c": 0.103}, "F": {"c": 0.148, "perpendicular to c": 0.147}}}, "structure": {"cell": {"a": 5.294, "c": 14.167}, "sites": [["Ca", "3a", 0, 0, 0], ["Ge", "3b", 0, 0, 0.5], ["F", "18f", 0.0712, 0.3766, 0.0931]], "relaxed_in": "r²SCAN", "starting_structure": "a calculated one from the Open Quantum Materials Database"}, "ground_state": {"method": "r²SCAN", "program": "dft", "energy_above_hull_meV_per_atom": 0, "magnetic_order": "none"}, "notes_on_the_results": {"notes": ["The zone's boundary is listed only where a wave doubles the cell. The softest mode there has 47% of its kinetic energy on F, 35% on Ge and 18% on Ca, and moves the atoms mostly perpendicular to c."]}, "run_times": {"this_property": ["r²SCAN single point, 43 runs: from 8 s (8 atoms, 128 k-points) to 39 s (16 atoms, 64 k-points) on 4 vCPUs (Intel Xeon), summing to 20 min.", "r²SCAN DFPT permittivity and Born charges with their ground state (8 atoms, 98 k-points, further k-points of its own for the field's response): 6 s on 16 vCPUs (Intel Xeon).", "phonopy, phonon spectrum and thermal properties from given force constants (8 atoms): 2 s on 4 vCPUs (AMD EPYC).", "phonopy, phonon density of states from given force constants (8 atoms): 2 s on 4 vCPUs (AMD EPYC).", "phonopy, phonon dispersion from given force constants (8 atoms): 1 s on 4 vCPUs (AMD EPYC).", "Together these used 81 vCPU-minutes."]}}